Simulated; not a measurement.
{"formula": "CaAlGeF", "space_group": "P4/nmm", "property": "spin–orbit splittings at the band edges", "method": {"name": "r²SCAN with spin–orbit coupling", "program": "dft", "known_error": "In our tests on 11 semiconductors with no atom heavier than tellurium, r²SCAN's split-off energies were typically 5% under the measured ones (in Carrier and Wei, arXiv:cond-mat/0403409), while its gaps are usually too narrow, and its spin splittings have had only one test against measurement (Sakano et al., arXiv:1205.3005)."}, "notes": ["The bands, and so the gap, were made self-consistent with spin–orbit coupling, with no atom moved.", "The crystal has an inversion, which with time reversal keeps every level twofold, so no band's spins are split."], "caution": "The crystal's structure or ground state is in some doubt; see the notes after the results.", "values": {"r²SCAN_gap_without_the_coupling_eV": 0.2, "r²SCAN_gap_with_the_coupling_eV": 0.16, "valence_top_at": "Γ", "conduction_bottom_at": "Γ", "valence_spin_splitting_meV": 0, "valence_spin_splitting_coefficient_α_eV_Å": 0, "conduction_spin_splitting_meV": 0, "conduction_spin_splitting_coefficient_α_eV_Å": 0}, "structure": {"origin_choice": 2, "cell": {"a": 4.002, "c": 8.962}, "sites": [["Ca", "2c", 0.25, 0.25, 0.3614], ["Al", "2a", 0.75, 0.25, 0], ["Ge", "2c", 0.25, 0.25, 0.8209], ["F", "2b", 0.75, 0.25, 0.5]], "relaxed_in": "r²SCAN", "starting_structure": "a calculated one from the Alexandria database"}, "ground_state": {"method": "r²SCAN", "program": "dft", "energy_above_hull_meV_per_atom": 42, "magnetic_order": "none"}, "notes_on_the_results": {"notes": ["Without the coupling, neither edge is a threefold level that lies clear of the other bands, so no split-off energy is given.", "The remaining notes are on the crystal's structure and ground state.", "In r²SCAN, a gap as narrow as this crystal's is often half the real one, or less."]}, "run_times": {"this_property": ["r²SCAN+SOC single point with band energies (8 atoms, 100 k-points, with a search for the band edges over many further k-points): 7 s on 16 vCPUs (AMD EPYC)."]}}